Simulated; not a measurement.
{"series": "exchange with a surface group, as the site's atoms change (reaction: SiH₄(g) + Cl* → SiH₃* + HCl(g); crystal: Ge; face: (001)-2×1; cover of the other sites: Cl)", "what_changes": "the site's atoms", "about": "These values are gathered from the members' own records, and the series may have further members that aren't given here. A pair of members is compared in the methods that have both. The methods disagree on it if two put it in opposite orders, each by more than any stated margin, and it's otherwise too close to tell if one is within that margin. Signs are counted likewise. A percentage is null where the mean size is within the margin. Agreement between methods doesn't show that they're right.", "quantities": [{"quantity": "the barrier from the lowest earlier minimum on the surface to the saddle, in eV", "methods_and_checks": [{"for": ["at a surface Ge atom"], "about": "Plane-wave PAW DFT on slabs in the DFT code, with no zero-point terms. A learned potential proposed the structures, r²SCAN+rVV10 converged them, and any other method is a single point on those. This sort of step hasn't been checked against measurements. Where 17 of our saddles' energies from the gas were set against experiments, mostly for small molecules on silicon and metals, r²SCAN+rVV10 was off by 0.38 eV on average (70% of their mean size), and too low in 16. On the same structures the error was 0.30 eV (55%) in rev-vdW-DF2, 0.28 eV (51%) in RPBE. RPBE has no dispersion term, so can put a state that dispersion binds, as it does a large adsorbed molecule, far too high. The methods' agreement is therefore also counted without it."}, {"for": ["at a surface Sn atom next to Ge"], "about": "Plane-wave PAW DFT on slabs in the DFT code, with no zero-point terms. A learned potential proposed the structures, r²SCAN+rVV10 converged them, and any other method is a single point on those. This sort of step hasn't been checked against measurements. Where 17 of our saddles' energies from the gas were set against experiments, mostly for small molecules on silicon and metals, r²SCAN+rVV10 was off by 0.38 eV on average (70% of their mean size), and too low in 16. On the same structures the error was 0.30 eV (55%) in rev-vdW-DF2, 0.28 eV (51%) in RPBE. RPBE has no dispersion term, so can put a state that dispersion binds, as it does a large adsorbed molecule, far too high. The methods' agreement is therefore also counted without it. A value “on a cluster” is a hybrid's on the slab, corrected to the named method on a cluster that is cut from it, and so isn't independent of that hybrid's."}], "members": [{"member": "at a surface Ge atom", "r²SCAN+rVV10": 1.46, "HSE06-D3(BJ)": 1.48, "rev-vdW-DF2": 1.36, "RPBE": 1.82, "ωB97M-V": 1.66}, {"member": "at a surface Sn atom next to Ge", "r²SCAN+rVV10": 1.61, "CCSD(T) on a cluster": 1.85, "HSE06-D3(BJ)": 1.62, "rev-vdW-DF2": 1.48, "RPBE": 1.87, "ωB97M-V": 1.84}], "agreement": {"margin": 0.03, "all methods but RPBE and CCSD(T) on a cluster": {"on_each_member's_sign": {"agree": 2, "disagree": 0}, "on_each_pair's_order": {"agree": 1, "disagree": 0}}, "all methods": {"on_each_member's_sign": {"agree": 2, "disagree": 0}, "on_each_pair's_order": {"agree": 1, "disagree": 0}}, "HSE06-D3(BJ) against r²SCAN+rVV10": {"on_each_member's_sign": {"agree": 2, "disagree": 0}, "on_each_pair's_order": {"agree": 1, "disagree": 0}, "mean_difference": 0.015, "mean_absolute_difference_as_percent_of_the_mean_size": 1.0, "mean_absolute_difference_in_changes_between_members_as_percent_of_their_mean_size": 6.7}, "rev-vdW-DF2 against r²SCAN+rVV10": {"on_each_member's_sign": {"agree": 2, "disagree": 0}, "on_each_pair's_order": {"agree": 1, "disagree": 0}, "mean_difference": -0.115, "mean_absolute_difference_as_percent_of_the_mean_size": 7.5, "mean_absolute_difference_in_changes_between_members_as_percent_of_their_mean_size": 20.0}, "ωB97M-V against r²SCAN+rVV10": {"on_each_member's_sign": {"agree": 2, "disagree": 0}, "on_each_pair's_order": {"agree": 1, "disagree": 0}, "mean_difference": 0.215, "mean_absolute_difference_as_percent_of_the_mean_size": 14.0, "mean_absolute_difference_in_changes_between_members_as_percent_of_their_mean_size": 20.0}, "RPBE against r²SCAN+rVV10": {"on_each_member's_sign": {"agree": 2, "disagree": 0}, "on_each_pair's_order": {"agree": 1, "disagree": 0}, "mean_difference": 0.31, "mean_absolute_difference_as_percent_of_the_mean_size": 20.2, "mean_absolute_difference_in_changes_between_members_as_percent_of_their_mean_size": 66.7}}}, {"quantity": "the largest rise on the whole way from the reactants to the products, any desorption included, in eV", "methods_and_checks": [{"for": ["at a surface Ge atom"], "about": "Plane-wave PAW DFT on slabs in the DFT code, with no zero-point terms. A learned potential proposed the structures, r²SCAN+rVV10 converged them, and any other method is a single point on those. This sort of step hasn't been checked against measurements. Where 17 of our saddles' energies from the gas were set against experiments, mostly for small molecules on silicon and metals, r²SCAN+rVV10 was off by 0.38 eV on average (70% of their mean size), and too low in 16. On the same structures the error was 0.30 eV (55%) in rev-vdW-DF2, 0.28 eV (51%) in RPBE. RPBE has no dispersion term, so can put a state that dispersion binds, as it does a large adsorbed molecule, far too high. The methods' agreement is therefore also counted without it."}, {"for": ["at a surface Sn atom next to Ge"], "about": "Plane-wave PAW DFT on slabs in the DFT code, with no zero-point terms. A learned potential proposed the structures, r²SCAN+rVV10 converged them, and any other method is a single point on those. This sort of step hasn't been checked against measurements. Where 17 of our saddles' energies from the gas were set against experiments, mostly for small molecules on silicon and metals, r²SCAN+rVV10 was off by 0.38 eV on average (70% of their mean size), and too low in 16. On the same structures the error was 0.30 eV (55%) in rev-vdW-DF2, 0.28 eV (51%) in RPBE. RPBE has no dispersion term, so can put a state that dispersion binds, as it does a large adsorbed molecule, far too high. The methods' agreement is therefore also counted without it. A value “on a cluster” is a hybrid's on the slab, corrected to the named method on a cluster that is cut from it, and so isn't independent of that hybrid's."}], "members": [{"member": "at a surface Ge atom", "r²SCAN+rVV10": 1.46, "HSE06-D3(BJ)": 1.48, "rev-vdW-DF2": 1.36, "RPBE": 2.15, "ωB97M-V": 1.66}, {"member": "at a surface Sn atom next to Ge", "r²SCAN+rVV10": 1.61, "CCSD(T) on a cluster": 1.85, "HSE06-D3(BJ)": 1.62, "rev-vdW-DF2": 1.48, "RPBE": 2.19, "ωB97M-V": 1.84}], "agreement": {"margin": 0.03, "all methods but RPBE and CCSD(T) on a cluster": {"on_each_member's_sign": {"agree": 2, "disagree": 0}, "on_each_pair's_order": {"agree": 1, "disagree": 0}}, "all methods": {"on_each_member's_sign": {"agree": 2, "disagree": 0}, "on_each_pair's_order": {"agree": 1, "disagree": 0}}, "HSE06-D3(BJ) against r²SCAN+rVV10": {"on_each_member's_sign": {"agree": 2, "disagree": 0}, "on_each_pair's_order": {"agree": 1, "disagree": 0}, "mean_difference": 0.015, "mean_absolute_difference_as_percent_of_the_mean_size": 1.0, "mean_absolute_difference_in_changes_between_members_as_percent_of_their_mean_size": 6.7}, "rev-vdW-DF2 against r²SCAN+rVV10": {"on_each_member's_sign": {"agree": 2, "disagree": 0}, "on_each_pair's_order": {"agree": 1, "disagree": 0}, "mean_difference": -0.115, "mean_absolute_difference_as_percent_of_the_mean_size": 7.5, "mean_absolute_difference_in_changes_between_members_as_percent_of_their_mean_size": 20.0}, "ωB97M-V against r²SCAN+rVV10": {"on_each_member's_sign": {"agree": 2, "disagree": 0}, "on_each_pair's_order": {"agree": 1, "disagree": 0}, "mean_difference": 0.215, "mean_absolute_difference_as_percent_of_the_mean_size": 14.0, "mean_absolute_difference_in_changes_between_members_as_percent_of_their_mean_size": 20.0}, "RPBE against r²SCAN+rVV10": {"on_each_member's_sign": {"agree": 2, "disagree": 0}, "on_each_pair's_order": {"agree": 1, "disagree": 0}, "mean_difference": 0.635, "mean_absolute_difference_as_percent_of_the_mean_size": 41.4, "mean_absolute_difference_in_changes_between_members_as_percent_of_their_mean_size": 73.3}}}, {"quantity": "the saddle's energy from the gas, in eV", "methods_and_checks": [{"for": ["at a surface Ge atom"], "about": "Plane-wave PAW DFT on slabs in the DFT code, with no zero-point terms. A learned potential proposed the structures, r²SCAN+rVV10 converged them, and any other method is a single point on those. This sort of step hasn't been checked against measurements. Where 17 of our saddles' energies from the gas were set against experiments, mostly for small molecules on silicon and metals, r²SCAN+rVV10 was off by 0.38 eV on average (70% of their mean size), and too low in 16. On the same structures the error was 0.30 eV (55%) in rev-vdW-DF2, 0.28 eV (51%) in RPBE. RPBE has no dispersion term, so can put a state that dispersion binds, as it does a large adsorbed molecule, far too high. The methods' agreement is therefore also counted without it."}, {"for": ["at a surface Sn atom next to Ge"], "about": "Plane-wave PAW DFT on slabs in the DFT code, with no zero-point terms. A learned potential proposed the structures, r²SCAN+rVV10 converged them, and any other method is a single point on those. This sort of step hasn't been checked against measurements. Where 17 of our saddles' energies from the gas were set against experiments, mostly for small molecules on silicon and metals, r²SCAN+rVV10 was off by 0.38 eV on average (70% of their mean size), and too low in 16. On the same structures the error was 0.30 eV (55%) in rev-vdW-DF2, 0.28 eV (51%) in RPBE. RPBE has no dispersion term, so can put a state that dispersion binds, as it does a large adsorbed molecule, far too high. The methods' agreement is therefore also counted without it. A value “on a cluster” is a hybrid's on the slab, corrected to the named method on a cluster that is cut from it, and so isn't independent of that hybrid's."}], "members": [{"member": "at a surface Ge atom", "r²SCAN+rVV10": 1.35, "HSE06-D3(BJ)": 1.31, "rev-vdW-DF2": 1.26, "RPBE": 2.15, "ωB97M-V": 1.48}, {"member": "at a surface Sn atom next to Ge", "r²SCAN+rVV10": 1.43, "CCSD(T) on a cluster": 1.62, "HSE06-D3(BJ)": 1.39, "rev-vdW-DF2": 1.33, "RPBE": 2.19, "ωB97M-V": 1.6}], "agreement": {"margin": 0.03, "all methods but RPBE and CCSD(T) on a cluster": {"on_each_member's_sign": {"agree": 2, "disagree": 0}, "on_each_pair's_order": {"agree": 1, "disagree": 0}}, "all methods": {"on_each_member's_sign": {"agree": 2, "disagree": 0}, "on_each_pair's_order": {"agree": 1, "disagree": 0}}, "HSE06-D3(BJ) against r²SCAN+rVV10": {"on_each_member's_sign": {"agree": 2, "disagree": 0}, "on_each_pair's_order": {"agree": 1, "disagree": 0}, "mean_difference": -0.04, "mean_absolute_difference_as_percent_of_the_mean_size": 2.9, "mean_absolute_difference_in_changes_between_members_as_percent_of_their_mean_size": 0.0}, "rev-vdW-DF2 against r²SCAN+rVV10": {"on_each_member's_sign": {"agree": 2, "disagree": 0}, "on_each_pair's_order": {"agree": 1, "disagree": 0}, "mean_difference": -0.095, "mean_absolute_difference_as_percent_of_the_mean_size": 6.8, "mean_absolute_difference_in_changes_between_members_as_percent_of_their_mean_size": 12.5}, "ωB97M-V against r²SCAN+rVV10": {"on_each_member's_sign": {"agree": 2, "disagree": 0}, "on_each_pair's_order": {"agree": 1, "disagree": 0}, "mean_difference": 0.15, "mean_absolute_difference_as_percent_of_the_mean_size": 10.8, "mean_absolute_difference_in_changes_between_members_as_percent_of_their_mean_size": 50.0}, "RPBE against r²SCAN+rVV10": {"on_each_member's_sign": {"agree": 2, "disagree": 0}, "on_each_pair's_order": {"agree": 1, "disagree": 0}, "mean_difference": 0.78, "mean_absolute_difference_as_percent_of_the_mean_size": 56.1, "mean_absolute_difference_in_changes_between_members_as_percent_of_their_mean_size": 50.0}}}, {"quantity": "the adsorption energy, in eV", "methods_and_checks": [{"for": ["at a surface Ge atom"], "about": "Plane-wave PAW DFT on slabs in the DFT code, with no zero-point terms. A learned potential proposed the structures, r²SCAN+rVV10 converged them, and any other method is a single point on those. This sort of step hasn't been checked against measurements. Where 17 of our saddles' energies from the gas were set against experiments, mostly for small molecules on silicon and metals, r²SCAN+rVV10 was off by 0.38 eV on average (70% of their mean size), and too low in 16. On the same structures the error was 0.30 eV (55%) in rev-vdW-DF2, 0.28 eV (51%) in RPBE. RPBE has no dispersion term, so can put a state that dispersion binds, as it does a large adsorbed molecule, far too high. The methods' agreement is therefore also counted without it."}, {"for": ["at a surface Sn atom next to Ge"], "about": "Plane-wave PAW DFT on slabs in the DFT code, with no zero-point terms. A learned potential proposed the structures, r²SCAN+rVV10 converged them, and any other method is a single point on those. This sort of step hasn't been checked against measurements. Where 17 of our saddles' energies from the gas were set against experiments, mostly for small molecules on silicon and metals, r²SCAN+rVV10 was off by 0.38 eV on average (70% of their mean size), and too low in 16. On the same structures the error was 0.30 eV (55%) in rev-vdW-DF2, 0.28 eV (51%) in RPBE. RPBE has no dispersion term, so can put a state that dispersion binds, as it does a large adsorbed molecule, far too high. The methods' agreement is therefore also counted without it. A value “on a cluster” is a hybrid's on the slab, corrected to the named method on a cluster that is cut from it, and so isn't independent of that hybrid's."}], "members": [{"member": "at a surface Ge atom", "r²SCAN+rVV10": -0.12, "HSE06-D3(BJ)": -0.17, "rev-vdW-DF2": -0.1, "RPBE": 0.33, "ωB97M-V": -0.17}, {"member": "at a surface Sn atom next to Ge", "r²SCAN+rVV10": -0.18, "CCSD(T) on a cluster": -0.23, "HSE06-D3(BJ)": -0.23, "rev-vdW-DF2": -0.15, "RPBE": 0.33, "ωB97M-V": -0.24}], "agreement": {"margin": 0.03, "all methods but RPBE and CCSD(T) on a cluster": {"on_each_member's_sign": {"agree": 2, "disagree": 0}, "on_each_pair's_order": {"agree": 1, "disagree": 0}}, "all methods": {"on_each_member's_sign": {"agree": 0, "disagree": 2}, "on_each_pair's_order": {"agree": 0, "disagree": 0, "too_close_to_tell": 1}}, "HSE06-D3(BJ) against r²SCAN+rVV10": {"on_each_member's_sign": {"agree": 2, "disagree": 0}, "on_each_pair's_order": {"agree": 1, "disagree": 0}, "mean_difference": -0.05, "mean_absolute_difference_as_percent_of_the_mean_size": 33.3, "mean_absolute_difference_in_changes_between_members_as_percent_of_their_mean_size": 0.0}, "rev-vdW-DF2 against r²SCAN+rVV10": {"on_each_member's_sign": {"agree": 2, "disagree": 0}, "on_each_pair's_order": {"agree": 1, "disagree": 0}, "mean_difference": 0.025, "mean_absolute_difference_as_percent_of_the_mean_size": 16.7, "mean_absolute_difference_in_changes_between_members_as_percent_of_their_mean_size": 16.7}, "ωB97M-V against r²SCAN+rVV10": {"on_each_member's_sign": {"agree": 2, "disagree": 0}, "on_each_pair's_order": {"agree": 1, "disagree": 0}, "mean_difference": -0.055, "mean_absolute_difference_as_percent_of_the_mean_size": 36.7, "mean_absolute_difference_in_changes_between_members_as_percent_of_their_mean_size": 16.7}, "RPBE against r²SCAN+rVV10": {"on_each_member's_sign": {"agree": 0, "disagree": 2}, "on_each_pair's_order": {"agree": 0, "disagree": 0, "too_close_to_tell": 1}, "mean_difference": 0.48, "mean_absolute_difference_as_percent_of_the_mean_size": 320.0, "mean_absolute_difference_in_changes_between_members_as_percent_of_their_mean_size": 100.0}}}, {"quantity": "the reaction energy, in eV", "methods_and_checks": [{"for": ["at a surface Ge atom"], "about": "Plane-wave PAW DFT on slabs in the DFT code, with no zero-point terms. A learned potential proposed the structures, r²SCAN+rVV10 converged them, and any other method is a single point on those. This sort of step hasn't been checked against measurements. Where 17 of our saddles' energies from the gas were set against experiments, mostly for small molecules on silicon and metals, r²SCAN+rVV10 was off by 0.38 eV on average (70% of their mean size), and too low in 16. On the same structures the error was 0.30 eV (55%) in rev-vdW-DF2, 0.28 eV (51%) in RPBE. RPBE has no dispersion term, so can put a state that dispersion binds, as it does a large adsorbed molecule, far too high. The methods' agreement is therefore also counted without it."}, {"for": ["at a surface Sn atom next to Ge"], "about": "Plane-wave PAW DFT on slabs in the DFT code, with no zero-point terms. A learned potential proposed the structures, r²SCAN+rVV10 converged them, and any other method is a single point on those. This sort of step hasn't been checked against measurements. Where 17 of our saddles' energies from the gas were set against experiments, mostly for small molecules on silicon and metals, r²SCAN+rVV10 was off by 0.38 eV on average (70% of their mean size), and too low in 16. On the same structures the error was 0.30 eV (55%) in rev-vdW-DF2, 0.28 eV (51%) in RPBE. RPBE has no dispersion term, so can put a state that dispersion binds, as it does a large adsorbed molecule, far too high. The methods' agreement is therefore also counted without it. A value “on a cluster” is a hybrid's on the slab, corrected to the named method on a cluster that is cut from it, and so isn't independent of that hybrid's."}], "members": [{"member": "at a surface Ge atom", "r²SCAN+rVV10": 0.16, "HSE06-D3(BJ)": 0.03, "rev-vdW-DF2": 0.15, "RPBE": 0.27, "ωB97M-V": 0.1}, {"member": "at a surface Sn atom next to Ge", "r²SCAN+rVV10": 0.23, "CCSD(T) on a cluster": 0.12, "HSE06-D3(BJ)": 0.09, "rev-vdW-DF2": 0.19, "RPBE": 0.28, "ωB97M-V": 0.15}], "agreement": {"margin": 0.03, "all methods but RPBE and CCSD(T) on a cluster": {"on_each_member's_sign": {"agree": 1, "disagree": 0, "too_close_to_tell": 1}, "on_each_pair's_order": {"agree": 1, "disagree": 0}}, "all methods": {"on_each_member's_sign": {"agree": 1, "disagree": 0, "too_close_to_tell": 1}, "on_each_pair's_order": {"agree": 0, "disagree": 0, "too_close_to_tell": 1}}, "HSE06-D3(BJ) against r²SCAN+rVV10": {"on_each_member's_sign": {"agree": 1, "disagree": 0, "too_close_to_tell": 1}, "on_each_pair's_order": {"agree": 1, "disagree": 0}, "mean_difference": -0.135, "mean_absolute_difference_as_percent_of_the_mean_size": 69.2, "mean_absolute_difference_in_changes_between_members_as_percent_of_their_mean_size": 14.3}, "rev-vdW-DF2 against r²SCAN+rVV10": {"on_each_member's_sign": {"agree": 2, "disagree": 0}, "on_each_pair's_order": {"agree": 1, "disagree": 0}, "mean_difference": -0.025, "mean_absolute_difference_as_percent_of_the_mean_size": 12.8, "mean_absolute_difference_in_changes_between_members_as_percent_of_their_mean_size": 42.9}, "ωB97M-V against r²SCAN+rVV10": {"on_each_member's_sign": {"agree": 2, "disagree": 0}, "on_each_pair's_order": {"agree": 1, "disagree": 0}, "mean_difference": -0.07, "mean_absolute_difference_as_percent_of_the_mean_size": 35.9, "mean_absolute_difference_in_changes_between_members_as_percent_of_their_mean_size": 28.6}, "RPBE against r²SCAN+rVV10": {"on_each_member's_sign": {"agree": 2, "disagree": 0}, "on_each_pair's_order": {"agree": 0, "disagree": 0, "too_close_to_tell": 1}, "mean_difference": 0.08, "mean_absolute_difference_as_percent_of_the_mean_size": 41.0, "mean_absolute_difference_in_changes_between_members_as_percent_of_their_mean_size": 85.7}}}]}